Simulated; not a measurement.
{"formula": "K2EuF6", "space_group": "Immm", "property": "lattice thermal conductivity", "of": {"temperature_K": 300}, "method": {"name": "the phonons' Boltzmann equation with three-phonon, four-phonon and isotope scattering but none by spins, and wave-like tunnelling between branches, on forces from r²SCAN", "program": "The DFT code, phono3py 4.13 and FourPhonon 1.3, with our own scripts for the force constants", "known_error": "In our test of r²SCAN near 300 K on 7 crystals with such strongly damped phonons, it was typically a factor of 1.4 from the measured value, and mostly too low. None of those was a metal or a magnet, or held hydrogen."}, "notes": ["The crystal is taken as perfectly ordered, and any mixing of its elements on one kind of site, as in a solid solution, would usually lower the conductivity, and greatly if their masses differ widely.", "The conductivity is a mean over directions, for the perfect lattice as it is at 0 K, whether or not that survives to this temperature.", "The forces are those of the ferromagnetic state that was calculated, at 0 K. Heat that the spins carry is left out, and so is their scattering of phonons. That scattering would lower the lattice's part, above all where the spins are disordered. In our test at 300 K, MnF₂, MnO and MnTe, and NiO and Fe₂O₃ with a U, came out at 0.7 to 1.4 times their measured conductivities, but Cr₂O₃ at 3.4 times.", "The strongest bonds set the cubic forces' share, which says little of a loosely held atom.", "The carriers' medians are weighted by the heat that each mode carries, and that of the free path needn't be the product of the other two. These medians follow whichever modes still carry the heat, so more scattering can raise them.", "The carriers' speed along a direction is only its part that way, and the figures that name no direction are of the mean.", "Branches are counted from the lowest at each wavevector.", "The phonons' mesh has 1,170 wavevectors, and a listed mode's share of the heat is that of all its equivalent wavevectors together. The modes nearest Γ also stand for the longer waves that the mesh misses, so their shares, and those of the lowest frequencies, depend on the mesh.", "Tunnelling between branches is in the conductivity, and is left out of the shares of the heat and of the medians.", "An element's sites are numbered in the order in which the structure lists them.", "The heat capacity and the diffusivity too are the vibrations' alone.", "Wavevectors q are in the reciprocal axes of the conventional cell.", "The remaining notes are on the crystal's structure and ground state.", "r²SCAN puts Eu's filled 4f levels too high, which narrows the gap of a compound of divalent Eu or closes it, and its volume can be 5% too small. It also binds trivalent Eu too weakly, by about 0.6 eV for each Eu atom beyond its usual error, in our test against measurement.", "Beside the open 4f shell of trivalent Ce, Eu or Yb, the gap in r²SCAN usually opens at the 4f levels, and was 4 to 8 times too narrow in our tests on five oxides.", "r²SCAN can choose the wrong magnetic order, or give one to a crystal that really has none."], "caution": "Some of these results are doubtful; see the notes after them.", "values": {"conductivity_W_per_m_K": 2.1, "conductivity_by_axis_W_per_m_K": {"a": 3.1, "b": 1.8, "c": 1.5}, "isotopically_pure_conductivity_W_per_m_K": 2.2, "conductivity_in_100_nm_grains_W_per_m_K": 1.7, "conductivity_by_axis_within_one_100_nm_grain_W_per_m_K": {"a": 2.6, "b": 1.4, "c": 1.1}, "frequency_below_which_heat_is_carried_in_100_nm_grains_cm-1": {"50%": 57, "90%": 165}, "percent_of_heat_by_the_lowest_three_branches_in_100_nm_grains": 76, "lattice_thermal_diffusivity_mm2_per_s": 0.95, "isochoric_heat_capacity_MJ_per_m3_K": 2.27, "heat_carriers": {"median_free_path_nm": 14, "median_speed_km_per_s": 2.2, "median_lifetime_ps": 5.4, "percent_of_heat_capacity_that_carries_half_the_heat": 1.1}, "heat_carriers_along_the_best_direction": {"median_speed_km_per_s": 2.1, "median_lifetime_ps": 3.9, "percent_of_heat_capacity_that_carries_half_the_heat": 0.96}, "heat_carriers_along_the_worst_direction": {"median_speed_km_per_s": 1.5, "median_lifetime_ps": 8.6, "percent_of_heat_capacity_that_carries_half_the_heat": 0.3}, "frequency_below_which_heat_is_carried_cm-1": {"50%": 45, "90%": 146}, "percent_of_heat_by_frequency_cm-1": {"0 to 20": 12, "20 to 40": 30, "40 to 60": 20, "60 to 80": 14, "80 to 100": 6, "100 to 120": 5, "120 to 140": 3, "140 to 160": 2, "160 to 180": 2, "180 to 200": 2, "over 200": 4}, "percent_of_heat_by_branch": {"1": 29, "2": 25, "3": 27, "4": 3, "5": 2, "6": 2, "7 to 27": 12}, "modes_that_carry_the_most_heat": [{"branch": 1, "at": "q = (0, 0, 1/5)", "equivalent_wavevectors": 2, "frequency_cm-1": 9, "speed_km_per_s": 1.6, "lifetime_ps": 280, "percent_of_heat": 2.8}, {"branch": 3, "at": "q = (0, 1/9, 0)", "equivalent_wavevectors": 2, "frequency_cm-1": 25, "speed_km_per_s": 4.0, "lifetime_ps": 36, "percent_of_heat": 2.7}, {"branch": 3, "at": "q = (1/13, 0, 1/5)", "equivalent_wavevectors": 4, "frequency_cm-1": 34, "speed_km_per_s": 4.3, "lifetime_ps": 18, "percent_of_heat": 2.6}, {"branch": 3, "at": "q = (1/13, 0, 0)", "equivalent_wavevectors": 2, "frequency_cm-1": 30, "speed_km_per_s": 4.8, "lifetime_ps": 22, "percent_of_heat": 2.5}, {"branch": 1, "at": "q = (1/13, 0, 0)", "equivalent_wavevectors": 2, "frequency_cm-1": 11, "speed_km_per_s": 1.8, "lifetime_ps": 150, "percent_of_heat": 2.3}, {"branch": 3, "at": "q = (1/13, 1/9, 1/5)", "equivalent_wavevectors": 8, "frequency_cm-1": 42, "speed_km_per_s": 4.0, "lifetime_ps": 8.1, "percent_of_heat": 1.9}, {"branch": 3, "at": "q = (0, 0, 1/5)", "equivalent_wavevectors": 2, "frequency_cm-1": 23, "speed_km_per_s": 4.0, "lifetime_ps": 22, "percent_of_heat": 1.5}, {"branch": 1, "at": "q = (1/13, 1/9, 1/5)", "equivalent_wavevectors": 8, "frequency_cm-1": 21, "speed_km_per_s": 2.1, "lifetime_ps": 24, "percent_of_heat": 1.4}], "heat_capacity_weighted_anharmonic_linewidth_percent_of_frequency": 5.4, "cubic_forces_at_classical_thermal_displacements_percent_of_harmonic": 26, "four_phonon_percent_of_heat_carrying_phonons_scattering": 11, "tunnelling_percent_of_conductivity": 11}, "structure": {"cell": {"a": 4.033, "b": 6.112, "c": 12.105}, "sites": [["K", "4i", 0, 0, 0.3354], ["Eu", "2a", 0, 0, 0], ["F", "4h", 0, 0.2986, 0.5], ["F", "8l", 0, 0.2203, 0.1411]], "relaxed_in": "r²SCAN", "starting_structure": "a guess, made by putting other elements into another crystal's structure, and relaxing or resizing it with learned potentials"}, "ground_state": {"method": "r²SCAN", "program": "dft", "energy_above_hull_meV_per_atom": 0, "magnetic_order": "ferromagnetic", "kind_of_order_is_decided_in_this_method": false}, "notes_on_the_results": {"notes": ["The force constants were fitted to the forces in 132 randomly displaced supercells, without the long-range forces of Born charges, which couldn't be calculated.", "The conductivity would be 12% higher without four-phonon scattering, and unchanged in the relaxation-time approximation.", "Our own correction for the longest sound waves, which phono3py's mesh samples poorly, gives 10% of the conductivity.", "The grains' walls are taken to scatter every phonon. The conductivity in grains includes 0.24 W/(m K) of tunnelling, which was calculated again with the walls' scattering added to the modes' widths. The values by axis within one grain include tunnelling.", "Tunnelling isn't calculated again for the mean values without four-phonon scattering and with one isotope of each element, but is held at 0.23 W/(m K).", "By the fitted force constants, the lowest optical mode at Γ is 109 cm⁻¹, moving the atoms mostly along a, with 85% of its kinetic energy on K and 15% on F (15% on F2); and the lowest mode of the waves that double the cell, at the zone-boundary point q = (0, 0, 1), is 32 cm⁻¹, moving the atoms mostly along a, with 49% of its kinetic energy on Eu, 32% on F (20% on F2 and 11% on F1) and 19% on K. Under 40 cm⁻¹ the fit can be off by tens of cm⁻¹, and can hide a weak instability. A mode can be low because its atoms are heavy, so these shares needn't show which atom is held most loosely.", "At 300 K its phonons are strongly damped. Heat then also shifts their frequencies, which is left out, and can change the value by a third or more.", "A separate calculation of its harmonic spectrum, by frozen waves, found no imaginary mode at its own wavevectors.", "The remaining notes are on the crystal's structure and ground state.", "Learned potentials relaxed some other structures of this formula and put them higher, and DFT didn't calculate them, so one may still be lower.", "Its Eu has a moment of about 6 μB, which marks it as trivalent, or nearly so. The real trivalent ion has no moment in its ground state, since its orbital moment, which is left out here, cancels its spin. r²SCAN also puts its one empty majority-spin 4f level at or just above the Fermi level, which closes any real gap or makes it far too narrow.", "The magnetic order is undecided, since the lowest states are too close to rank with confidence."]}, "run_times": {"this_property": ["Drawing of randomly displaced supercells: 1 s on 4 vCPUs (Intel Xeon).", "r²SCAN single point, 136 runs (spin-polarised): from 13 s (27 atoms, 32 k-points) to 4.2 min (45 atoms, 60 k-points) on 16 vCPUs, summing to 2.3 h.", "PBEsol+U single point, 5 runs (9 atoms, spin-polarised): from 5 s (45 k-points, light settings) to 22 s (648 k-points) on 4 vCPUs (Intel Xeon), summing to 50 s.", "PBEsol+U search for the lowest filling of the orbitals, 2 runs (9 atoms, 16 k-points, spin-polarised, light settings): 5 to 17 s each on 4 vCPUs (Intel Xeon).", "PBEsol+U relaxation (9 atoms, 243 k-points, spin-polarised, 6 steps): 20 s on 16 vCPUs (Intel Xeon).", "PBEsol+U single point with band energies, 2 runs (9 atoms, 648 k-points, spin-polarised): 10 s (bands at 8 k-points) and 16 s (bands at 249 k-points) on 16 vCPUs (Intel Xeon).", "phono3py and FourPhonon, phonon Boltzmann transport with three-phonon scattering and randomly sampled four-phonon processes, after a fit of force constants to given forces (9 atoms, 1,170 three-phonon q-points): 3.3 min on 16 vCPUs (AMD EPYC).", "Together these used 39 vCPU-hours."]}}